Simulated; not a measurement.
{"formula": "V2O3", "space_group": "C2/c", "property": "a calculation that gave no result", "of": "the formation energy and the cohesive energy", "method": {"name": "the RPA on formation and cohesion, starting from the crystal as relaxed in r²SCAN+U (U = 1 eV on V)", "program": "VASP 6.6.1", "in_general": "Exact exchange plus correlation in the random-phase approximation (RPA), on r²SCAN's orbitals, for the relaxed crystal, its elements and most free atoms, without vibrations. It takes metals and magnets. In our tests it missed 41 measured formation enthalpies by 0.05 eV per atom on average, and r²SCAN by 0.07. Twelve light insulators' cohesive energies were 0.1 to 0.4 eV per atom below the measurements in Goldzak et al. (2022). VASP gives the exchange and correlation energies. In a second check, our DFT code repeats them for the crystal and most elements, but no free atom. Our own scripts combine and extrapolate runs with several cutoffs, k-meshes, boxes and frozen cores."}, "notes": ["Its times may leave out other runs that it had begun."], "structure": {"cell": {"a": 8.631, "b": 5.074, "c": 5.545, "beta": 123.34}, "sites": [["V", "8f", 0.0955, 0.2469, 0.0482], ["O", "4e", 0, 0.0696, 0.25], ["O", "8f", 0.1527, 0.4, 0.7579]], "relaxed_in": "r²SCAN+U (U = 1 eV on V)", "starting_structure": "a measured one from the Crystallography Open Database"}, "notes_on_the_results": {"notes": ["Started afresh, as the RPA's runs are, r²SCAN didn't reach the state that it was relaxed in. It changed one V atom's moment from 1.5 to 1.6 μB and the gap from 0.8 to 0.0 eV."]}, "run_times": {"this_calculation": ["Choice of k-meshes: 1 s on 4 vCPUs (Intel Xeon).", "VASP, r²SCAN ground state (20 atoms, 4 k-points, spin-polarised): 89 s on 16 vCPUs (AMD EPYC).", "Together these used 24 vCPU-minutes."]}}